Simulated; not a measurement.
{"formula": "CaAu2", "space_group": "P6/mmm", "property": "relaxed structure and formation energy", "method": {"name": "r²SCAN", "program": "dft", "known_error": "On alloys and other crystals with few anions or none in our tests, it missed measured formation enthalpies by 0.05 eV per atom and volumes by 1.5% on average. Its competing phases and elements may have used any of our builds. Put on one zero, their energies agreed within 0.13 meV per atom in nine of ten, but about one magnetic run in fifty ended in another state."}, "notes": ["A learned potential took the relaxation's first steps, and DFT finished it. No distortion of lower symmetry was looked for, except any that an order of spins or orbitals brings, so the crystal may be unstable against one.", "The values with spin–orbit coupling rest on a further run, with no atom moved. All the others leave it out.", "The hull is built from a list of measured and predicted phases of these elements, in the same method. Most of those were relaxed by a learned potential and then loosely by DFT, which in a few left the potential's cell as it was.", "In our tests the cohesive energies of 22 transition metals missed by 0.4 eV per atom on average, and a compound carries its elements' errors in proportion.", "The states at the Fermi level are averaged over about 0.1 eV.", "The formation energy is relative to fcc Ca and fcc Au."], "values": {"formation_energy_eV_per_atom": -0.746, "energy_above_hull_meV_per_atom": 17, "cohesive_energy_eV_per_atom": 3.72, "band_gap_eV": 0.0, "states_at_fermi_level_per_eV_per_atom": 0.31, "unenhanced_sommerfeld_coefficient_mJ_per_K2_per_mol_of_atoms": 0.74, "density_g_per_cm3": 10.64, "volume_Å3_per_atom": 22.58, "magnetic_order": "none", "formation_energy_with_spin_orbit_eV_per_atom": -0.742, "band_gap_with_spin_orbit_eV": 0.0, "states_at_fermi_level_with_spin_orbit_per_eV_per_atom": 0.33, "dimensions_of_bonding": 3, "is_polar": false, "nearest_neighbours_Å": {"Au–Au": 2.71, "Ca–Au": 3.24}, "neighbours": {"Ca": "12 Au at 3.24 Å and 2 Ca at 3.55 Å", "Au": "3 Au at 2.71 Å and 6 Ca at 3.24 Å"}, "lowest_mixture_of_other_formulas": [{"formula": "Ca3Au5", "space_group": "P-62m", "share_of_atoms": 0.727, "formation_energy_eV_per_atom": -0.8, "structure_is_from": "Alexandria"}, {"formula": "Ca2Au7", "space_group": "Cmcm", "share_of_atoms": 0.273, "formation_energy_eV_per_atom": -0.571, "structure_is_by_analogy": true}], "energy_above_that_mixture_meV_per_atom": -8}, "measured": ["Measured on CaAu2 (Imma): volume 21.88 Å³/atom (diffraction)."], "structure": {"cell": {"a": 4.694, "c": 3.551}, "sites": [["Ca", "1a", 0, 0, 0], ["Au", "2d", "1/3", "2/3", 0.5]], "relaxed_in": "r²SCAN", "before_relaxation": {"source": "a calculated one from the Alexandria database", "space_group": "P6/mmm", "cell": {"a": 4.748, "c": 3.563}, "sites": [["Ca", "1a", 0, 0, 0], ["Au", "2d", "1/3", "2/3", 0.5]]}}, "notes_on_the_results": {"notes": ["The crystal lies 17 meV per atom above another structure of this formula, a measured one (COD 1510368) in space group Imma. That structure has a formation energy of −0.763 eV per atom and 22.3 Å³ per atom, and is listed with 6 atoms in its primitive cell. On its own mesh of k-points, that structure's gap is zero in r²SCAN.", "The relaxed crystal is itself among the listed phases, one built by analogy with a form of BaAu₂.", "No lower state came from starting with parallel spins."]}, "run_times": {"relaxation_and_ground_state": ["The learned potential PET-MAD, first guess at the structure, which DFT may not use (3 atoms): 10 s on 4 vCPUs (Intel Xeon).", "r²SCAN single point, 4 runs (3 atoms): from 6 s (640 k-points, light settings) to 8 s (175 k-points, spin-polarised) on 4 vCPUs (Intel Xeon), summing to 27 s.", "r²SCAN relaxation (3 atoms, 704 k-points, 3 steps): 8 s on 4 vCPUs (Intel Xeon).", "r²SCAN relaxation (3 atoms, 3,724 k-points, 5 steps): 7 s on 16 vCPUs (AMD EPYC).", "r²SCAN single point with band energies (3 atoms, 891 k-points, bands at 258 k-points): 7 s on 4 vCPUs (Intel Xeon).", "r²SCAN single point with density of states (3 atoms, 2,304 k-points): 13 s on 4 vCPUs (Intel Xeon).", "r²SCAN+SOC single point with density of states (3 atoms, 2,304 k-points): 13 s on 16 vCPUs (Intel Xeon).", "Together these used 9.7 vCPU-minutes."]}}